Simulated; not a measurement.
{"formula": "AmSi2O2N2", "space_group": "P1", "property": "electric field gradients and quadrupole couplings", "method": {"name": "r²SCAN", "program": "dft", "known_error": "In our tests on 74 crystals, none a known magnet or with a U, 83 quadrupole couplings lay typically 10% from the measured ones, but small ones can be far off, and in four salts with nearly degenerate d orbitals Fe's Mössbauer splittings were mostly 1.6 to 3 times too large."}, "notes": ["The gradients are for atoms at rest. Vzz is the tensor's principal value of largest size. A coupling is the size of eQVzz/h, for the isotope's tabulated quadrupole moment Q (Stone, IAEA, INDC(NDS)-0833, 2021). A site's number counts its element's sites in the structure's order.", "Spin–orbit coupling is left out, which can move the gradients at and beside Am. In our tests it moved some heavy elements' by next to nothing, and Bi's in Bi₂Se₃ by over half.", "The gradients are those of the magnetic state, whose order, uneven filling of the orbitals or slight distortion can give a site a gradient or an asymmetry that the structure's symmetry forbids. Where it makes a site's atoms differ, the largest is given. An NQR line leaves out the hyperfine field of that order, which would split it.", "The remaining notes are on the crystal's structure and ground state.", "Rough estimates, from structures that learned potentials relaxed, put some other structures of this formula higher, and DFT didn't calculate them.", "Nearly all the compounds of Am from which the hull is built are copies of like elements' compounds, so a missing competing phase is likelier than usual.", "A partly filled 5f shell has several states in r²SCAN, and a calculation can end in one that is up to 0.1 eV per atom above the lowest, with another gap and another ranking of the magnetic orders. In our tests against measurement, r²SCAN bound trivalent americium too weakly, by about 0.8 eV for each Am atom, and tetravalent by 0.4. So it can make americium divalent where it really isn't.", "The ground state's moments on americium are the spins alone, without the orbital moments that spin–orbit coupling brings. In trivalent americium, the usual kind, the orbital moment cancels the spin, so americium may really have no moment.", "r²SCAN puts the filled 5f levels of americium too high and the empty ones too low, so the real gap may be much wider than r²SCAN's.", "With spin–orbit coupling a gap in r²SCAN is usually too narrow, so it needn't be nearer the real one than the gap without.", "r²SCAN can choose the wrong magnetic order, or give one to a crystal that really has none."], "caution": "Some of these results are doubtful; see the notes after them.", "structure": {"cell": {"a": 7.104, "b": 7.302, "c": 7.253, "alpha": 88.71, "beta": 84.77, "gamma": 75.97}, "sites": [["Am", "1a", 0, 0, 0], ["Am", "1a", 0.0152, 0.0102, 0.5091], ["Am", "1a", 0.5213, 0.8995, 0.7472], ["Am", "1a", 0.5345, 0.9108, 0.2582], ["Si", "1a", 0.1473, 0.3575, 0.1837], ["Si", "1a", 0.2308, 0.3549, 0.7724], ["Si", "1a", 0.3507, 0.552, 0.4373], ["Si", "1a", 0.4349, 0.5556, 0.0235], ["Si", "1a", 0.6494, 0.3481, 0.6853], ["Si", "1a", 0.7398, 0.3527, 0.2733], ["Si", "1a", 0.8442, 0.5615, 0.9309], ["Si", "1a", 0.9327, 0.562, 0.5217], ["O", "1a", 0.2018, 0.1387, 0.2473], ["O", "1a", 0.2012, 0.1424, 0.7586], ["O", "1a", 0.3326, 0.7663, 0.5053], ["O", "1a", 0.3311, 0.7784, 0.0169], ["O", "1a", 0.7329, 0.1345, 0.7545], ["O", "1a", 0.751, 0.1296, 0.2627], ["O", "1a", 0.782, 0.7797, 0.9961], ["O", "1a", 0.8009, 0.7741, 0.5026], ["N", "1a", 0.0158, 0.5213, 0.7413], ["N", "1a", 0.138, 0.5146, 0.364], ["N", "1a", 0.2926, 0.4016, 0.991], ["N", "1a", 0.4171, 0.3894, 0.6131], ["N", "1a", 0.5193, 0.506, 0.2426], ["N", "1a", 0.6348, 0.5131, 0.8583], ["N", "1a", 0.7999, 0.3947, 0.4934], ["N", "1a", 0.9144, 0.4035, 0.1092]], "relaxed_in": "r²SCAN", "starting_structure": "a guess, made by putting other elements into another crystal's structure, with its cell estimated from like compounds, by learned potentials and a fit to DFT's volumes"}, "values": {"sites": {"Am1": {"Vzz_1e21_V_per_m2": null}, "Am2": {"Vzz_1e21_V_per_m2": null}, "Am3": {"Vzz_1e21_V_per_m2": null}, "Am4": {"Vzz_1e21_V_per_m2": null}, "Si1": {"Vzz_1e21_V_per_m2": -1.66, "asymmetry": 0.95}, "Si2": {"Vzz_1e21_V_per_m2": -1.4, "asymmetry": 0.97}, "Si3": {"Vzz_1e21_V_per_m2": -1.75, "asymmetry": 0.72}, "Si4": {"Vzz_1e21_V_per_m2": -2.13, "asymmetry": 0.38}, "Si5": {"Vzz_1e21_V_per_m2": -2.15, "asymmetry": 0.38}, "Si6": {"Vzz_1e21_V_per_m2": -1.89, "asymmetry": 0.14}, "Si7": {"Vzz_1e21_V_per_m2": -1.48, "asymmetry": 0.97}, "Si8": {"Vzz_1e21_V_per_m2": -1.88, "asymmetry": 0.4}, "O1": {"Vzz_1e21_V_per_m2": 3.79, "asymmetry": 0.43, "isotope": "17O", "quadrupole_coupling_size_MHz": 2.35, "highest_NQR_line_MHz": 0.682}, "O2": {"Vzz_1e21_V_per_m2": 4.43, "asymmetry": 0.06, "isotope": "17O", "quadrupole_coupling_size_MHz": 2.74, "highest_NQR_line_MHz": 0.823}, "O3": {"Vzz_1e21_V_per_m2": 4.29, "asymmetry": 0.36, "isotope": "17O", "quadrupole_coupling_size_MHz": 2.65, "highest_NQR_line_MHz": 0.777}, "O4": {"Vzz_1e21_V_per_m2": 3.5, "asymmetry": 0.39, "isotope": "17O", "quadrupole_coupling_size_MHz": 2.17, "highest_NQR_line_MHz": 0.633}, "O5": {"Vzz_1e21_V_per_m2": 3.79, "asymmetry": 0.47, "isotope": "17O", "quadrupole_coupling_size_MHz": 2.35, "highest_NQR_line_MHz": 0.677}, "O6": {"Vzz_1e21_V_per_m2": 3.48, "asymmetry": 0.4, "isotope": "17O", "quadrupole_coupling_size_MHz": 2.16, "highest_NQR_line_MHz": 0.628}, "O7": {"Vzz_1e21_V_per_m2": 3.8, "asymmetry": 0.24, "isotope": "17O", "quadrupole_coupling_size_MHz": 2.35, "highest_NQR_line_MHz": 0.697}, "O8": {"Vzz_1e21_V_per_m2": 4.03, "asymmetry": 0.18, "isotope": "17O", "quadrupole_coupling_size_MHz": 2.5, "highest_NQR_line_MHz": 0.744}, "N1": {"Vzz_1e21_V_per_m2": -3.95, "asymmetry": 0.13, "Vzz_axis": "at 83° to its shortest bond (to Si)", "isotope": "14N", "quadrupole_coupling_size_MHz": 1.95, "highest_NQR_line_MHz": 1.53}, "N2": {"Vzz_1e21_V_per_m2": -4.21, "asymmetry": 0.2, "Vzz_axis": "at 79° to its shortest bond (to Si)", "isotope": "14N", "quadrupole_coupling_size_MHz": 2.08, "highest_NQR_line_MHz": 1.67}, "N3": {"Vzz_1e21_V_per_m2": -3.98, "asymmetry": 0.14, "Vzz_axis": "at 89° to its shortest bond (to Si)", "isotope": "14N", "quadrupole_coupling_size_MHz": 1.97, "highest_NQR_line_MHz": 1.54}, "N4": {"Vzz_1e21_V_per_m2": -4.2, "asymmetry": 0.11, "Vzz_axis": "at 76° to its shortest bond (to Si)", "isotope": "14N", "quadrupole_coupling_size_MHz": 2.08, "highest_NQR_line_MHz": 1.61}, "N5": {"Vzz_1e21_V_per_m2": -3.46, "asymmetry": 0.14, "Vzz_axis": "at 90° to its shortest bond (to Si)", "isotope": "14N", "quadrupole_coupling_size_MHz": 1.71, "highest_NQR_line_MHz": 1.34}, "N6": {"Vzz_1e21_V_per_m2": -3.24, "asymmetry": 0.25, "Vzz_axis": "at 79° to its shortest bond (to Si)", "isotope": "14N", "quadrupole_coupling_size_MHz": 1.6, "highest_NQR_line_MHz": 1.3}, "N7": {"Vzz_1e21_V_per_m2": -3.49, "asymmetry": 0.21, "Vzz_axis": "at 79° to its shortest bond (to Si)", "isotope": "14N", "quadrupole_coupling_size_MHz": 1.72, "highest_NQR_line_MHz": 1.38}, "N8": {"Vzz_1e21_V_per_m2": -3.25, "asymmetry": 0.35, "Vzz_axis": "at 82° to its shortest bond (to Si)", "isotope": "14N", "quadrupole_coupling_size_MHz": 1.61, "highest_NQR_line_MHz": 1.34}}}, "ground_state": {"method": "r²SCAN", "program": "dft", "energy_above_hull_meV_per_atom": 0, "magnetic_order": "ferromagnetic", "kind_of_order_is_decided_in_this_method": false}, "notes_on_the_results": {"notes": ["In 10²¹ V/m², Vzz comes out as −45.1 (asymmetry 0.37) at Am1, −38.9 (asymmetry 0.48) at Am2, −38.1 (asymmetry 0.45) at Am3 and −44.2 (asymmetry 0.33) at Am4. That isn't given as a value, since the f shell may be partly filled, and this calculation can't be relied on for which of its orbitals are filled.", "By Löwdin's projections, N2's p orbital along the axis of Vzz holds 1.69 electrons, and the two across it 1.47 each on average; N3's p orbital along the axis of Vzz holds 1.69 electrons, and the two across it 1.47 each on average; N4's p orbital along the axis of Vzz holds 1.69 electrons, and the two across it 1.47 each on average. These counts move charge from anions to cations, so they compare only between sites with like neighbours, and to about 0.03 electron. In our tests such counts followed large changes of a gradient, but not always those of about 10%.", "Where the asymmetry is near 1, Vzz's sign and axis say little.", "The remaining notes are on the crystal's structure and ground state.", "The magnetic order is undecided, since the lowest states are too close to rank with confidence.", "The gap depends on the order: in r²SCAN and on the same k-points, another state, with opposed spins and no net moment, has a gap that is 0.13 eV wider."]}, "run_times": {"this_property": ["r²SCAN single point with electric field gradients (28 atoms, 120 k-points, spin-polarised): 2.9 min on 16 vCPUs (Intel Xeon).", "r²SCAN single point (28 atoms, 120 k-points, spin-polarised): 3.3 min on 16 vCPUs (Intel Xeon).", "Together these used 99 vCPU-minutes."]}}